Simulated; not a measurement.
{"formula": "La4RhGa12", "space_group": "Im-3m", "property": "relaxed structure and formation energy", "method": {"name": "r²SCAN", "program": "dft", "known_error": "On alloys and other crystals with few anions or none in our tests, it missed measured formation enthalpies by 0.05 eV per atom and volumes by 1.5% on average. Its competing phases and elements may have used any of our builds. Put on one zero, their energies agreed within 0.13 meV per atom in nine of ten, but about one magnetic run in fifty ended in another state."}, "notes": ["A learned potential took the relaxation's first steps, and DFT finished it. No distortion of lower symmetry was looked for, except any that an order of spins or orbitals brings, so the crystal may be unstable against one.", "The hull is built from a list of measured and predicted phases of these elements, in the same method. Most of those were relaxed by a learned potential and then loosely by DFT, which in a few left the potential's cell as it was.", "In our tests the cohesive energies of 22 transition metals missed by 0.4 eV per atom on average, and a compound carries its elements' errors in proportion.", "The states at the Fermi level are averaged over about 0.1 eV.", "A label such as Ga1 counts that element's sites, in the structure's order.", "The formation energy is relative to double hcp La, fcc Rh and α-Ga.", "Our list of phases has no other structure of this formula, so none was compared."], "values": {"formation_energy_eV_per_atom": -0.634, "energy_above_hull_meV_per_atom": 97, "cohesive_energy_eV_per_atom": 3.88, "band_gap_eV": 0.0, "states_at_fermi_level_per_eV_per_atom": 0.37, "unenhanced_sommerfeld_coefficient_mJ_per_K2_per_mol_of_atoms": 0.87, "density_g_per_cm3": 7.1, "volume_Å3_per_atom": 20.57, "magnetic_order": "none", "dimensions_of_bonding": 3, "is_polar": false, "nearest_neighbours_Å": {"Rh–Ga": 2.59, "Ga–Ga": 2.89, "La–Ga": 3.14}, "neighbours": {"La": "12 Ga (6 at 3.14 and 6 at 3.16 Å) [cuboctahedron]", "Rh": "6 Ga at 2.59 Å [octahedron]", "Ga1": "8 Ga (4 at 2.89 and 4 at 3.14 Å) and 4 La at 3.14 Å [cuboctahedron]", "Ga2": "1 Rh at 2.59 Å, 4 Ga at 2.89 Å and 4 La at 3.16 Å"}, "shortest_distances_of_other_pairs_Å": {"La–Rh": 3.84}, "lowest_mixture_of_other_formulas": [{"formula": "La3Ga8", "space_group": "Immm", "share_of_atoms": 0.71, "formation_energy_eV_per_atom": -0.727, "structure_is_from": "Alexandria"}, {"formula": "La2Rh3Ga9", "space_group": "Cmcm", "share_of_atoms": 0.266, "formation_energy_eV_per_atom": -0.75, "structure_is_by_analogy": true}, {"formula": "La2RhGa10", "space_group": "I4/mmm", "share_of_atoms": 0.025, "formation_energy_eV_per_atom": -0.608, "structure_is_by_analogy": true}], "energy_above_that_mixture_meV_per_atom": 97}, "structure": {"cell": {"a": 8.876}, "sites": [["La", "8c", 0.25, 0.25, 0.25], ["Rh", "2a", 0, 0, 0], ["Ga", "12d", 0.25, 0, 0.5], ["Ga", "12e", 0.2921, 0, 0]], "relaxed_in": "r²SCAN", "before_relaxation": {"source": "a calculated one from the Alexandria database", "space_group": "Im-3m", "cell": {"a": 8.914}, "sites": [["La", "8c", 0.25, 0.25, 0.25], ["Rh", "2a", 0, 0, 0], ["Ga", "12d", 0.25, 0, 0.5], ["Ga", "12e", 0.2916, 0, 0]]}}, "notes_on_the_results": {"notes": ["No moments survive from a start with parallel spins."]}, "run_times": {"relaxation_and_ground_state": ["The learned potential PET-MAD, first guess at the structure, which DFT may not use (17 atoms): 12 s on 4 vCPUs (AMD EPYC).", "r²SCAN single point, 4 runs (17 atoms): from 15 s (5×5×5 k-mesh, light settings) to 31 s (7×7×7 k-mesh) on 4 vCPUs (Intel Xeon), summing to 96 s.", "r²SCAN relaxation (17 atoms, 5×5×5 k-mesh, 4 steps): 8 s on 16 vCPUs (AMD EPYC).", "r²SCAN single point with band energies (17 atoms, 5×5×5 k-mesh, bands at 47 k-points): 7 s on 16 vCPUs (AMD EPYC).", "Together these used 11 vCPU-minutes."]}}